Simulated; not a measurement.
{"formula": "GaGeF5", "space_group": "Immm", "property": "large polarons", "method": {"name": "r²SCAN, by Fröhlich's model and Feynman's solution of it, from the band masses, the Born charges and the vibrations at Γ", "program": "dft", "known_error": "In our tests on six simple semiconductors and halides, the electrons' coupling lay within 20% of the value that follows from measurements in five (listed by Devreese, arXiv:cond-mat/0004497) and was half of it in CuCl (whose measured phonon we took from memory), and holes, edges of d or f bands and compounds of Pb, Bi or Po weren't tested."}, "notes": ["Masses are in electron masses, at the polar phonons' energy from each band edge, and α is the Fröhlich coupling. The model leaves out short-range forces, which can trap a carrier whatever its α.", "Here k is in the reciprocal vectors of the cell that is given.", "The remaining notes are on the crystal's structure and ground state.", "The gap of a halide in r²SCAN is typically 25 to 35% too narrow, by our tests."], "caution": "Some of these results are doubtful; see the notes after them.", "structure": {"cell": {"a": 3.815, "b": 6.523, "c": 7.962}, "sites": [["Ga", "2a", 0, 0, 0], ["Ge", "2c", 0.5, 0.5, 0], ["F", "2b", 0, 0.5, 0.5], ["F", "4g", 0, 0.2915, 0], ["F", "4i", 0, 0, 0.2342]], "relaxed_in": "r²SCAN", "starting_structure": "a calculated one from the Alexandria database"}, "values": {"electron_frohlich_coupling": null, "electron_polaron_binding_meV": null, "electron_polaron_mass_m_e": null, "hole_frohlich_coupling": null, "hole_polaron_binding_meV": null, "hole_polaron_mass_m_e": null, "mean_longitudinal_polar_phonon_meV": null}, "ground_state": {"method": "r²SCAN", "program": "dft", "energy_above_hull_meV_per_atom": 119, "magnetic_order": "none"}, "notes_on_the_results": {"notes": ["A vibration at Γ is imaginary, at 161i cm⁻¹, so the crystal would distort. That vibration's kinetic energy is 51% F and 46% Ge.", "ε∞ is 2.66. What follows is for the undistorted crystal, and leaves out any vibration that stays imaginary with the long wave's own field. By the others, 1/ε∞ − 1/ε₀, as a mean over directions, is 0.422, which is over 1/ε∞, as it can be only in an unstable crystal. The longitudinal polar modes that screen most lie between 4 and 75 meV. One mean stands for them only roughly. Of all this, only ε∞ counts as a value.", "Electrons, at the zone-boundary point k = (0, 0.5, 0.5): the conductivity mass is 0.77, and α uses ⟨√m⟩² = 0.81. Summed over the polar modes, α is 9.00, and with a mean phonon of 30 meV the length √(ħ/2mω) is 12.6 Å. The polaron is bound by 340 meV, and its mass is 120. With the band's anisotropy, the coupling is taken to add to the polaron's mass as α = 10.66 would in a round band. The polaron's binding and mass are unsure, since so strongly coupled a carrier may well trap itself and hop, which a large polaron's model doesn't describe. None of these numbers for the electrons counts as a value, since the crystal would distort.", "Holes, at the zone-boundary point k = (0.5, 0.5, 0): the conductivity mass is 1.5, and α uses ⟨√m⟩² = 1.8. Summed over the polar modes, α is 12.43, and with a mean phonon of 31 meV the length √(ħ/2mω) is 8.3 Å. The polaron is bound by 600 meV, and its mass is 2700. With the band's anisotropy, the coupling is taken to add to the polaron's mass as α = 18.06 would in a round band. By direction and band, the masses run from about 0.79 to 6.3 or more, so one mass stands for them only roughly. The polaron's binding and mass are unsure, since so strongly coupled a carrier may well trap itself and hop, which a large polaron's model doesn't describe. None of these numbers for the holes counts as a value, since the crystal would distort."]}, "run_times": {"this_property": ["r²SCAN DFPT Γ-point phonons, permittivity and Born charges with their ground state (7 atoms, 96 k-points, further k-points of its own for the field's response): 22 s on 16 vCPUs (Intel Xeon).", "r²SCAN single point with band energies, 2 runs (7 atoms, 96 k-points): 12 s (bands at 105 k-points) and 14 s (bands at 91 k-points) on 4 vCPUs (Intel Xeon).", "Together these used 7.6 vCPU-minutes."]}}